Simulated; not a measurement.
{"formula": "HfTiCBr2", "space_group": "P3m1", "property": "relaxed structure and formation energy", "method": {"name": "r²SCAN+rVV10", "program": "dft", "known_error": "On layered crystals in our tests, it missed measured formation enthalpies by 0.08 eV per atom and volumes by 1.9% on average. Its competing phases and elements may have used any of our builds. Put on one zero, their energies agreed within 0.13 meV per atom in nine of ten, but about one magnetic run in fifty ended in another state."}, "notes": ["A learned potential took the relaxation's first steps, and DFT finished it. No distortion of lower symmetry was looked for, except any that an order of spins or orbitals brings, so the crystal may be unstable against one.", "The values with spin–orbit coupling rest on a further run, with no atom moved. All the others leave it out.", "The hull is built from a list of measured and predicted phases of these elements, in the same method. Most of those were relaxed by a learned potential and then loosely by DFT, which in a few left the potential's cell as it was.", "In our tests the cohesive energies of 22 transition metals missed by 0.4 eV per atom on average, and a compound carries its elements' errors in proportion.", "The states at the Fermi level are averaged over about 0.1 eV.", "A label such as Br1 counts that element's sites, in the structure's order.", "Our list of phases has no other structure of this formula, so none was compared."], "values": {"formation_energy_eV_per_atom": -1.332, "energy_above_hull_meV_per_atom": 6, "cohesive_energy_eV_per_atom": 5.79, "band_gap_eV": 0.0, "states_at_fermi_level_per_eV_per_atom": 0.19, "unenhanced_sommerfeld_coefficient_mJ_per_K2_per_mol_of_atoms": 0.46, "density_g_per_cm3": 7.22, "volume_Å3_per_atom": 18.31, "magnetic_order": "none", "formation_energy_with_spin_orbit_eV_per_atom": -1.328, "band_gap_with_spin_orbit_eV": 0.0, "states_at_fermi_level_with_spin_orbit_per_eV_per_atom": 0.19, "dimensions_of_bonding": 2, "is_polar": true, "nearest_neighbours_Å": {"Ti–C": 2.22, "Hf–C": 2.27, "Ti–Br": 2.65, "Hf–Br": 2.76}, "neighbours": {"Hf": "3 C at 2.27 Å, 3 Br at 2.76 Å and 3 Ti at 2.95 Å [HfC₃Br₃ octahedron, angles 76 to 97°]", "Ti": "3 C at 2.22 Å, 3 Br at 2.65 Å and 3 Hf at 2.95 Å [TiC₃Br₃ octahedron, angles 79 to 99°]", "C": "3 Ti at 2.22 Å and 3 Hf at 2.27 Å", "Br1": "3 Ti at 2.65 Å", "Br2": "3 Hf at 2.76 Å"}, "shortest_distances_of_other_pairs_Å": {"Hf–Hf": 3.39, "Ti–Ti": 3.39}, "lowest_mixture_of_other_formulas": [{"formula": "Hf2CBr2", "space_group": "P-3m1", "share_of_atoms": 0.5, "formation_energy_eV_per_atom": -1.392, "structure_is_from": "Alexandria"}, {"formula": "Ti2CBr2", "space_group": "P-3m1", "share_of_atoms": 0.5, "formation_energy_eV_per_atom": -1.283, "structure_is_by_analogy": true}], "energy_above_that_mixture_meV_per_atom": 6}, "structure": {"cell": {"a": 3.387, "c": 9.215}, "sites": [["Hf", "1a", 0, 0, 0], ["Ti", "1b", "1/3", "2/3", 0.2393], ["C", "1c", "2/3", "1/3", 0.1243], ["Br", "1a", 0, 0, 0.4339], ["Br", "1b", "1/3", "2/3", 0.7889]], "relaxed_in": "r²SCAN+rVV10", "before_relaxation": {"source": "a calculated one from the Open Quantum Materials Database", "space_group": "P3m1", "cell": {"a": 3.405, "c": 9.831}, "sites": [["Hf", "1a", 0, 0, 0], ["Ti", "1b", "1/3", "2/3", 0.2245], ["C", "1c", "2/3", "1/3", 0.116], ["Br", "1a", 0, 0, 0.4077], ["Br", "1b", "1/3", "2/3", 0.8009]]}}, "notes_on_the_results": {"notes": ["Through its 3 C and 3 Br, Hf shares edges with 6 Hf and 3 Ti, and corners with 3 Ti. Through its 3 C and 3 Br, Ti shares edges with 3 Hf and 6 Ti, and corners with 3 Hf.", "The strongest bonds, judged by their lengths, form layers, and the shortest contact between those is Br–Br at 3.81 Å.", "The formation energy is relative to hcp Hf, ω-Ti (lower in r²SCAN+rVV10 than its usual form), graphite and solid Br₂.", "The relaxed crystal is itself among the listed phases, one from OQMD.", "No lower state came from starting with parallel or opposed spins.", "It has no gap, as the valence and conduction bands overlap, by at least 0.67 eV.", "With spin–orbit coupling it has no gap, as the valence and conduction bands overlap by at least 0.67 eV. Without it there is none, as they overlap by at least 0.67 eV. The two overlaps come from different k-points, so a change in them needn't all be the coupling's."]}, "run_times": {"relaxation_and_ground_state": ["The learned potential PET-MAD, first guess at the structure, which DFT may not use (5 atoms): 8 s on 4 vCPUs (Intel Xeon).", "r²SCAN+rVV10 single point, 10 runs: from 7 s (5 atoms, 432 k-points, light settings) to 23 s (5 atoms, 432 k-points, spin-polarised, light settings) on 4 vCPUs (Intel Xeon), summing to 2.2 min.", "r²SCAN+rVV10 single point, 4 runs (10 atoms, spin-polarised, light settings): from 13 s to 40 s (both of those: 288 k-points) on 16 vCPUs (Intel Xeon), summing to 88 s.", "r²SCAN+rVV10 relaxation (5 atoms, 484 k-points, 7 steps): 19 s on 4 vCPUs (Intel Xeon).", "r²SCAN+rVV10 relaxation (5 atoms, 1,125 k-points, 4 steps): 12 s on 16 vCPUs (Intel Xeon).", "r²SCAN+rVV10 single point with band energies, 2 runs (5 atoms, 576 k-points): 10 s (bands at 7 k-points) and 17 s (bands at 267 k-points) on 4 vCPUs (Intel Xeon).", "r²SCAN+rVV10 single point with band energies (5 atoms, 576 k-points, bands at 847 k-points): 11 s on 16 vCPUs (Intel Xeon).", "r²SCAN+rVV10 single point with density of states (5 atoms, 243 k-points, 1,944-point k-mesh for the density of states): 12 s on 4 vCPUs (Intel Xeon).", "r²SCAN+rVV10+SOC single point with density of states (5 atoms, 243 k-points, 1,944-point k-mesh for the density of states): 15 s on 16 vCPUs (Intel Xeon).", "r²SCAN+rVV10+SOC single point with band energies (5 atoms, 243 k-points, bands at 11 k-points): 23 s on 4 vCPUs (Intel Xeon).", "Together these used 48 vCPU-minutes."]}}